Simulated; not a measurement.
{"series": "Loss of iPr-amd from M(iPr-amd) as a radical, in the gas", "what_changes": "the central atom, M", "about": "These values are gathered from the members' own records, and the series may have further members that aren't given here. A pair of members is compared in the methods that have both. The methods disagree on it if two put it in opposite orders, each by more than any stated margin, and it's otherwise too close to tell if one is within that margin. Signs are counted likewise. A percentage is null where the mean size is within the margin. Agreement between methods doesn't show that they're right.", "quantities": [{"quantity": "the reaction's enthalpy at 298 K, in kJ/mol", "methods_and_checks": [{"for": ["Li(iPr-amd)", "Ga(iPr-amd)", "In(iPr-amd)"], "about": "Single points, in Gaussian bases, on PBE0-D3(BJ) structures, with shared vibrational and spin–orbit terms. CCSD(T) is in a triple-zeta basis, with MP2's correction to quadruple zeta. A member may never have been made. The check that follows covers only the members that are marked as within it. On 36 measured main-group bond enthalpies (nearly all to H, halogens or alkyls, and none of them to Ga or In), ωB97M-V is off by a mean of 10 kJ/mol (3.1%), and passes the marks that were set beforehand."}, {"for": ["Cu(iPr-amd)", "Ag(iPr-amd)"], "about": "Single points, in Gaussian bases, on PBE0-D3(BJ) structures, with shared vibrational and spin–orbit terms. CCSD(T) is in a triple-zeta basis, with MP2's correction to quadruple zeta. A member may never have been made. The check that follows covers only the members that are marked as within it. On 30 measured transition metals' bond enthalpies (nearly all to F, Cl or methyl, and none of them to Zr or Hf), ωB97M-V is off by a mean of 18 kJ/mol (4.8%), and passes the marks that were set beforehand."}], "members": [{"member": "Li(iPr-amd)", "ωB97M-V": 374.9, "PBE0-D3(BJ)": 352.6, "r²SCAN-D4": 348.9, "ωB97M(2)": 369.4, "CCSD(T)": 374.8}, {"member": "Cu(iPr-amd)", "note": "The DFT code warned of Cu in CCSD(T) (reference not lowest), so that method's value is less sure.", "ωB97M-V": 268.5, "PBE0-D3(BJ)": 247.7, "r²SCAN-D4": 259.9, "ωB97M(2)": 283.5, "CCSD(T)": 293.4}, {"member": "Ag(iPr-amd)", "ωB97M-V": 208.4, "PBE0-D3(BJ)": 183.1, "r²SCAN-D4": 186.4, "ωB97M(2)": 208.5, "CCSD(T)": 206.7}, {"member": "Ga(iPr-amd)", "ωB97M-V": 352.7, "PBE0-D3(BJ)": 347.7, "r²SCAN-D4": 345.1, "ωB97M(2)": 363.3, "CCSD(T)": 358.6}, {"member": "In(iPr-amd)", "note": "In has a degenerate ground state, whose spin–orbit lowering (about 19 kJ/mol to first order) is treated only roughly, and may be missed in part or wholly. Every method shares that error.", "ωB97M-V": 316.1, "PBE0-D3(BJ)": 308.0, "r²SCAN-D4": 306.2, "ωB97M(2)": 325.6, "CCSD(T)": 321.3}], "agreement": {"margin": 4.0, "all methods": {"on_each_member's_sign": {"agree": 5, "disagree": 0}, "on_each_pair's_order": {"agree": 9, "disagree": 0, "too_close_to_tell": 1}}, "PBE0-D3(BJ) against ωB97M-V": {"on_each_member's_sign": {"agree": 5, "disagree": 0}, "on_each_pair's_order": {"agree": 10, "disagree": 0}, "mean_difference": -16.3, "mean_absolute_difference_as_percent_of_the_mean_size": 5.4, "mean_absolute_difference_in_changes_between_members_as_percent_of_their_mean_size": 13.1}, "r²SCAN-D4 against ωB97M-V": {"on_each_member's_sign": {"agree": 5, "disagree": 0}, "on_each_pair's_order": {"agree": 9, "disagree": 0, "too_close_to_tell": 1}, "mean_difference": -14.8, "mean_absolute_difference_as_percent_of_the_mean_size": 4.9, "mean_absolute_difference_in_changes_between_members_as_percent_of_their_mean_size": 12.0}, "ωB97M(2) against ωB97M-V": {"on_each_member's_sign": {"agree": 5, "disagree": 0}, "on_each_pair's_order": {"agree": 10, "disagree": 0}, "mean_difference": 5.94, "mean_absolute_difference_as_percent_of_the_mean_size": 2.7, "mean_absolute_difference_in_changes_between_members_as_percent_of_their_mean_size": 12.3}, "CCSD(T) against ωB97M-V": {"on_each_member's_sign": {"agree": 5, "disagree": 0}, "on_each_pair's_order": {"agree": 10, "disagree": 0}, "mean_difference": 6.84, "mean_absolute_difference_as_percent_of_the_mean_size": 2.5, "mean_absolute_difference_in_changes_between_members_as_percent_of_their_mean_size": 14.2}}}]}